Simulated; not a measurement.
{"formula": "Ba2Au3In6", "space_group": "P-62m", "property": "orbital make-up of the electronic states", "method": {"name": "r²SCAN, with Löwdin's projections of the states", "program": "our DFT code", "known_error": "In our tests on 61 crystals, our DFT code and VASP agreed within 0.05 eV on a centre and 1 point on a share nine times in ten, but another choice of orbitals often changes a share by 10 to 60% of itself, and typically moves a centre by 0.1 eV, or by 0.3 for an early metal's d and 0.7 for a metal's p."}, "notes": ["Our DFT code projects the states on free atoms' orbitals, made orthogonal by Löwdin's method, and our own script averages over energy, so counts and shares are approximate.", "A shell's centre is the mean energy of the middle 80% of its filled states, over all its element's atoms, and its marks are the means around their 10% and 90% points. Its count includes its share of the bonds, so a formally empty shell has one too.", "Energies are from the Fermi level, and states are counted down to −12 eV, or −17 for Ba 5p, In 5s and In 5p. A shell may have gaps between its marks, so its centre is a mean and needn't be a level. Weight in a distant band can pull a mark far out, and the centre too.", "Densities of states are of both spins, and are converged to about 5%, except beside narrow peaks and in dips. Those at the Fermi level are averaged over about 0.1 eV, so beside a steep edge they take in its tail.", "The rest of the states lies in shells that aren't named, such as most elements' outer s, or in no orbital, as between the atoms. Most metals' empty p shells aren't projected on, so their neighbours' counts and shares take in part of that weight.", "The empty d shell of Ba is projected on for the shares, and not for the counts.", "The d shell of Ba is wide enough to take in part of the neighbours' states, so its weight at the Fermi level can be too high.", "These states are calculated without spin–orbit coupling, which would split Au 5d, Ba 5p and In 5p."], "values": {"filled_shells": {"Ba 5p": {"electrons_per_atom": 6.0, "centre_eV": -13.76, "lower_mark_eV": -13.9, "upper_mark_eV": -13.4}, "Au 5d": {"electrons_per_atom": 9.7, "centre_eV": -4.67, "lower_mark_eV": -5.4, "upper_mark_eV": -3.7}, "In 5s": {"electrons_per_atom": 1.3, "centre_eV": -5.24, "lower_mark_eV": -8.3, "upper_mark_eV": -1.5}, "In 5p": {"electrons_per_atom": 2.2, "centre_eV": -2.78, "lower_mark_eV": -7.2, "upper_mark_eV": -0.3}}, "states_at_the_fermi_level_per_eV_per_atom": 0.45, "mean_states_per_eV_per_atom_in_ranges_from_the_fermi_level": {"−1.5 to 0 eV": 0.49, "−0.3 to 0 eV": 0.53, "0 to 0.3 eV": 0.42, "0 to 1.5 eV": 0.34}, "shares_at_the_fermi_level_percent": {"In 5p": 60, "Ba 5d": 19, "In 5s": 7, "Au 5d": 5, "the rest": 9}, "states_at_the_fermi_level_per_eV_per_atom_of_its_element": {"Ba 5d": 0.48, "Au 5d": 0.08, "In 5s": 0.057, "In 5p": 0.5}}, "structure": {"cell": {"a": 8.641, "c": 4.651}, "sites": [["Ba", "2c", "1/3", "2/3", 0], ["Au", "3g", 0.3709, 0, 0.5], ["In", "3f", 0.1972, 0, 0], ["In", "3g", 0.6939, 0, 0.5]], "relaxed_in": "r²SCAN", "starting_structure": "a calculated one from the Alexandria database"}, "ground_state": {"method": "r²SCAN", "program": "our DFT code", "energy_above_hull_meV_per_atom": 39, "magnetic_order": "none"}, "notes_on_the_results": {"notes": ["Within 1.5 eV of the Fermi level the density of states, per eV and atom and averaged over about 0.1 eV, is highest (0.58) at −0.30 eV. It stays above half of that from −1.88 to +1.13 eV, which reaches beyond those 1.5 eV. Within 1.5 eV of the Fermi level it is lowest (0.25) at +1.30 eV."]}, "run_times": {"this_property": ["Our DFT code, r²SCAN single point with density of states, 2 runs (11 atoms, 200 k-points, 1,134-point k-mesh for the density of states): 41 s each on 16 vCPUs (AMD EPYC).", "Of these, the runs added for the analysis of the shells (methods run: r²SCAN) used 11 vCPU-minutes.", "Of these, the runs added for the analysis of the Fermi level (methods run: r²SCAN) used 11 vCPU-minutes.", "A calculation may also rest on runs that weren't added for it."]}}